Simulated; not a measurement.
{"formula": "Ge", "space_group": "P6_3/mmc", "property": "spin–orbit splittings at the band edges", "method": {"name": "r²SCAN with spin–orbit coupling", "program": "dft", "known_error": "In our tests on 11 semiconductors with no atom heavier than tellurium, r²SCAN's split-off energies were typically 5% under the measured ones (in Carrier and Wei, arXiv:cond-mat/0403409), while its gaps are usually too narrow, and its spin splittings have had only one test against measurement (Sakano et al., arXiv:1205.3005)."}, "notes": ["The bands, and so the gap, were made self-consistent with spin–orbit coupling, with no atom moved."], "caution": "The crystal's structure or ground state is in some doubt; see the notes after the results.", "structure": {"cell": {"a": 3.996, "c": 6.603}, "sites": [["Ge", "4f", "1/3", "2/3", 0.063]], "relaxed_in": "r²SCAN", "starting_structure": "a calculated one from the Materials Project"}, "values": {"r²SCAN_gap_without_the_coupling_eV": 0.1, "r²SCAN_gap_with_the_coupling_eV": 0.0}, "ground_state": {"method": "r²SCAN", "program": "dft", "energy_above_hull_meV_per_atom": 16, "magnetic_order": "none"}, "notes_on_the_results": {"notes": ["With the coupling any gap is under 0.05 eV in this functional, so there are no band edges to tell of.", "HSE06 with the coupling keeps a gap, of 0.28 eV.", "The remaining notes are on the crystal's structure and ground state.", "Another structure of this formula, a measured one (COD 9011999) in space group Fd-3m, lies 15 meV per atom below the crystal.", "In r²SCAN, a gap as narrow as this crystal's is often half the real one, or less."]}, "run_times": {"this_property": ["r²SCAN+SOC single point with band energies (4 atoms, 405 k-points, with a search for the band edges): 17 s on 16 vCPUs (AMD EPYC)."]}}